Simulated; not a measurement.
{"what": "Modifying a surface, as before an etch: added HCl, on bare monoclinic ZrO₂(-111)", "coverage": "2 HCl molecules in the cell, which is 1.5 per nm², or 2/3 for each (1×1) cell of the unreconstructed face", "series": "The coverage changes, through 1, 2, 4, 7, 9 and 14 in the cell.", "method": "Plane-wave PAW DFT in our DFT code, with a smooth cutoff centred on 570 eV, a Γ-centred 2×2 mesh, a dipole correction, and Gaussian smearing of 0.02 eV, extrapolated to zero. Slabs and gases were relaxed in r²SCAN+rVV10. RPBE, rev-vdW-DF2 and HSE06 are single points on the r²SCAN+rVV10 structures and lattice, and of those only rev-vdW-DF2 has dispersion. The cell keeps the untreated lattice, so a modified layer can be strained. Energies have no zero-point, thermal or spin–orbit terms, and none is a barrier. Each slab's energy had a search for lower electronic states, spin-polarised ones included (a lighter one in HSE06). Each gas is the lowest of a few shapes, in each functional's own lowest spin, which needn't be the measured ground state.", "starting_surface": "Zr₃₆O₇₂, over 133.1 Å². The slab was cut from the bulk crystal, with 3 trilayers, of which the lowest is held. Its back is bare and relaxed.", "search": "Basin hopping with short anneals, on the learned potentials PET-MAD-XS and PET-MAD-S (1.6), which have no spin, tried 4,759 structures, with the added atoms on the surface, in its bonds and beneath it. The lowest structures on like materials and with other added elements were also tried here, first on a learned potential. The structure shown was missed by this coverage's own search, and made from the lowest with another element in the added one's place. The surface's own atoms could move, but none was added or lost. A structure didn't count if a molecule had come off (but for a hydride that hydrogen bonds hold), if two like added atoms had bonded, if one lay among the held atoms, or if it stood over 6 Å above the starting top. DFT calculated 17 of them and relaxed 14, with PET-MAD-S choosing the optimiser's steps. The lowest in this cell needn't be the real surface's form, nor one that it can reach.", "known_errors": "This surface's values haven't been checked against measurements. On elemental metals, r²SCAN+rVV10 overbound 14 measured adatoms by a mean 12% of their bonds (0.41 eV), and RPBE erred by 5%. Against nine measured enthalpies of reactions among main-group gases, the bare electronic energies were off by a mean 2% (0.16 eV) in r²SCAN+rVV10, 8% in RPBE, 5% in rev-vdW-DF2 and 2% in HSE06. Against four of tungsten's fluorides, which also lack spin–orbit coupling, r²SCAN+rVV10 overbound by a mean 7% (0.9 eV). Removal energies haven't been checked against measurements, and aren't etch rates. They can jump by several eV between coverages, with how well the hole heals. Of about 1,600 whose remaining atoms another calculation also reached, a fifth were over 10% lower with the rest in its lowest known form. RPBE's removal energies can be far below the others'. In one test each on Si, TiN and HfO₂, relaxing the slabs in RPBE at its own volume raised them by 1, 5 and 19% (up to 0.65 eV), which closed under a fifth of that difference. A second search, twice as hard and from another seed, ended over 0.05 eV a cell above or below the first in 3 of 78 plain overlayers, and in 33 of 76 rebuilt layers. Those 33 differed by a median 3% of the mean reaction energy (0.04 eV), and four by over 10%. On the same structures and one k-point, VASP differed from our DFT code by a mean 0.7% in both 173 reaction energies (0.01 eV) and 100 removal energies (0.03 eV).", "lowest_structure_in_r²SCAN+rVV10": "The added atoms lie on the surface, and break none of its back bonds. Still whole: 0 of the 2 HCl.", "reaction_energies_eV (negative is downhill)": [{"reaction": "HCl(g) → HCl(surface, split or whole)", "mean_from_the_starting_surface": {"r²SCAN+rVV10": -2.16, "RPBE": -1.17, "rev-vdW-DF2": -1.88, "HSE06": -1.78}, "methods_on_its_sign": "they agree", "mean_from_1_to_2_in_the_cell": {"r²SCAN+rVV10": -2.16, "RPBE": -1.17, "rev-vdW-DF2": -1.88, "HSE06": -1.78}}], "taking_off_an_atom": {"about": "The energy to take one atom of the surface into the gas, alone or with ligands from within 5 Å. PET-MAD-S ranked up to 12 unlike atoms that have enough within that reach, mostly with only their own and the nearest others, and DFT relaxed what the easiest of those left behind. That had no further search, so each value is an upper bound on its reaction's energy in this cell. A lone atom was taken from a modified site. Bonds and moves are net changes, since a like atom can drop into the hole. Only these products were tried.", "from_this_surface": [{"leaves_as": "H₂O(g)", "its_unpaired_electrons_in_r²SCAN+rVV10": 0, "energy_eV": {"r²SCAN+rVV10": 2.71, "RPBE": 1.67, "rev-vdW-DF2": 2.42, "HSE06": 2.31}, "methods_on_the_sign": "they agree", "bonds_cut": {"Zr–O": 3, "O–H": 2}, "net_bonds_gained_by_the_rest": {"Zr–Cl": 1}, "its_ligands": "It had none of its 2 ligands, and took 2 from other atoms.", "atoms_tried": 3, "largest_move_of_the_rest_Å": 2.57, "with_the_rest_in_its_lowest_known_form": {"about": "Another calculation reached a lower structure of the remaining atoms, as the surface with O replaced by 2 Cl (1 in the cell). Getting there from this one may take several hops, which weren't calculated.", "energy_eV": {"r²SCAN+rVV10": 1.87, "RPBE": 0.97, "rev-vdW-DF2": 1.63, "HSE06": 1.51}}}]}, "the_modified_layer": {"about": "All in r²SCAN+rVV10, as means over each group. For the surface's own atoms, two numbers are the values before and after the modification. Bonds are judged by distance. A back bond joins two of the starting surface's atoms, other than H and terminal groups, and counts as broken once it's 25% longer or another atom has gone into it. ICOHP (more negative for a stronger covalent bond, and not a bond energy) and the bond order ICOBI come from our DFT code's own, still provisional projection, and compare only between bonds of the same elements. Bader's charges are left out where their basins are in doubt. Löwdin's depend on the projection, and show only trends.", "added_atoms": [{"atoms": "2 Cl, bonded to 1 Zr", "height_over_those_Å": 2.24, "Bader_charge_e": -0.74, "Löwdin_charge_e": -0.44, "Cl–Zr": {"length_Å": 2.593, "ICOHP_eV": -3.24, "ICOBI": 0.52}}, {"atoms": "2 H, bonded to 1 O", "height_over_those_Å": 0.72, "Bader_charge_e": 0.6, "Löwdin_charge_e": 0.41, "H–O": {"length_Å": 0.965, "ICOHP_eV": -9.26, "ICOBI": 0.78}}], "lowest_and_highest_added_atom_over_the_starting_top_Å": [0.81, 0.91], "mean_distance_to_the_nearest_like_added_atom_Å": {"H": 6.82, "Cl": 6.79}, "the_surface's_atoms": [{"atoms": "2 O, bonded to 1 H of the added atoms", "rise_Å": 0.09, "Bader_charge_e": [-1.21, -1.29], "change_of_Löwdin_charge_e": -0.08, "back_bonds_an_atom": {"before": 2.0, "kept": 2.0}, "kept_back_bonds": {"to": "Zr", "length_Å": [1.979, 2.175], "ICOHP_eV": [-6.47, -3.93], "ICOBI": [0.952, 0.505]}}, {"atoms": "2 Zr, bonded to 1 Cl of the added atoms", "rise_Å": 0.11, "Bader_charge_e": [2.65, 2.65], "change_of_Löwdin_charge_e": -0.05, "back_bonds_an_atom": {"before": 6.0, "kept": 6.0}, "kept_back_bonds": {"to": "O", "length_Å": [2.115, 2.166], "ICOHP_eV": [-4.45, -3.96], "ICOBI": [0.597, 0.525]}}], "broken_back_bonds_in_the_cell": 0}, "levels_eV": {"about": "The edges are the highest filled and lowest empty levels on the mesh, from the vacuum over the top face. The whole slab's are often states of its untreated back, so the upper half's take only levels with a third or more of their weight above about the starting slab's middle, and can jump by 1 eV or more as a level crosses that share. They are a thin slab's, which may be surface states, and aren't the bulk's ionisation energy or electron affinity.", "edges": {"r²SCAN+rVV10": {"before": {"whole_slab": [-6.85, -2.73], "upper_half": [-6.86, -2.73]}, "after": {"whole_slab": [-7.02, -2.92], "upper_half": [-7.13, -2.92]}}, "HSE06": {"before": {"whole_slab": [-7.54, -2.34], "upper_half": [-7.55, -2.34]}, "after": {"whole_slab": [-7.71, -2.53], "upper_half": [-7.79, -2.53]}}}, "rise_of_the_vacuum_level_over_the_held_atoms'_potential": {"r²SCAN+rVV10": 0.17, "RPBE": 0.21, "rev-vdW-DF2": 0.15, "HSE06": 0.17}}, "other_structures": {"others_that_r²SCAN+rVV10_relaxed_to_within_0.01_to_0.2_eV_a_cell": 3, "some_with_other_sites_or_bonds (which needn't be the next lowest)": [{"r²SCAN+rVV10_energy_above_this_one_eV_a_cell": 0.45, "added_atoms": "2 H bonded to 1 O; 1 Cl bonded to 1 Zr; 1 Cl bonded to 2 Zr. Broken bonds of the surface's own: 1."}]}, "structure": {"about": "Relaxed in r²SCAN+rVV10, in Cartesian Å, and without its 63 deepest atoms.", "cell": [[11.97, 0.0, 0.0], [-4.981, 11.115, 0.0], [0.0, 0.0, 28.0]], "added": ["Cl -3.19 10.75 11.72", "Cl 8.09 3.38 11.72", "H 0.34 1.96 11.63", "H 6.63 5.71 11.62"], "others": ["O 0.41 2.60 10.92", "O 6.69 6.34 10.88", "O 1.04 10.11 10.82", "O 3.99 9.15 10.32", "O 3.37 1.81 10.27", "O -2.27 5.49 10.26", "O 3.97 5.43 10.26", "O 9.78 1.61 10.11", "O -1.54 9.00 10.07", "O 0.19 5.20 9.98", "Zr -0.52 10.99 9.96", "O 6.47 8.96 9.93", "O 5.80 1.62 9.92", "Zr -1.24 3.58 9.90", "Zr 5.07 7.34 9.82", "Zr -1.06 7.04 9.61", "O 0.96 7.58 9.59", "Zr 5.22 10.74 9.58", "Zr 4.56 3.35 9.57", "Zr 7.71 2.11 9.49", "Zr -3.57 9.51 9.48", "Zr 2.10 9.31 9.38", "Zr 2.06 5.77 9.37", "Zr 1.55 1.77 9.26", "Zr 7.87 5.50 9.26", "O 0.19 0.22 9.26", "O 6.50 3.97 9.24", "O 8.12 0.11 8.89", "O -3.20 7.48 8.87", "O 2.49 3.78 8.85", "O 8.98 3.66 8.66", "O -2.34 11.07 8.65", "O 3.32 7.36 8.63", "O -0.18 2.91 8.36", "O 0.44 10.30 8.32", "O 6.14 6.63 8.32", "O -1.08 6.65 7.65", "O 5.16 10.28 7.63", "O 4.51 2.89 7.62", "O 7.31 1.99 7.29", "O -3.99 9.40 7.29", "O 1.66 5.71 7.29", "O 8.12 5.59 7.09", "O 1.79 1.89 7.08", "O 2.44 9.32 7.08"]}, "run_times": ["r²SCAN+rVV10 relaxation of the starting surface in our DFT code, with other functionals' single points (108 atoms): 527 s on 16 vCPUs (AMD EPYC).", "r²SCAN+rVV10 relaxations of a gas in our DFT code, with other functionals' single points, 2 runs (2 to 3 atoms): 291 to 800 s each on 8 vCPUs (AMD EPYC).", "relaxations with the treatment undone, on the learned potential PET-MAD-S (1.6): 33 s on 16 vCPUs (AMD EPYC 9755).", "HSE06 single points in our DFT code, from r²SCAN+rVV10's states (108 atoms): 49 s on one H200.", "basin hopping on the learned potentials PET-MAD-XS and PET-MAD-S (1.6), 2 runs (112 atoms): 1,180 to 1,693 s each on 16 vCPUs (Intel Xeon).", "r²SCAN+rVV10 relaxations of a coverage's candidates in our DFT code, with other functionals' single points, 2 runs (112 atoms): 987 to 3,139 s each on 16 vCPUs (AMD EPYC, Intel Xeon 6975P-C).", "relaxations with a learned potential, and not DFT, 2 runs (112 atoms): 2 s each on one shared H100.", "r²SCAN+rVV10 relaxations of the surfaces that products leave behind, in our DFT code, with other functionals' single points (109 atoms): 992 s on 16 vCPUs (Intel Xeon).", "HSE06 single points in our DFT code, from r²SCAN+rVV10's states (112 atoms): 92 s on one H100."]}